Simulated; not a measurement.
{"step": "the O vacancy + H₂ → 2 H on its cations", "site": "a vacancy of O", "place": "1.7 Å into the amorphous Al₂O₃ from interface 1, ZnO(11-20) under amorphous Al₂O₃", "stack": "amorphous Al₂O₃ on ZnO(11-20)", "series": ["the reactions of one O vacancy (at O184, a vacancy of O) in a stack of amorphous Al₂O₃ on ZnO(11-20), by the reagent", "the step the O vacancy + H₂ → 2 H on its cations, at the O vacancy of amorphous Al₂O₃ in a stack of amorphous Al₂O₃ on ZnO(11-20), by its depth at interface 1, ZnO(11-20) under amorphous Al₂O₃"], "model": "The clean cell has 253 atoms and is 11.2 × 10.4 Å in the plane. It repeats 13 Å of ZnO and 12 Å of amorphous Al₂O₃, with no vacuum. The periodic stack has 13 Å of ZnO(11-20), at its own lattice, and 12 Å of amorphous Al₂O₃, with two abrupt interfaces and no hydrogen. The glass was melted and quenched between the crystal's faces, with springs to keep the crystal whole, on the learned potential NEP89, and then annealed on the learned potential PET-MAD, while a restraint kept the layers from polarising along the normal. This one was chosen from 8 that r²SCAN relaxed, by their energies, gaps, built-in fields and odd coordinations. r²SCAN aged it by keeping whichever of 210 local disturbances lowered it without ordering the glass further, and relaxed its atoms and its period. One that lowered it by 0.3 eV, at rough settings, wasn't kept. It is one model of many possible local structures. The disorder of so small a cell leaves a built-in field of about 0.7 V/nm in the film, in HSE06, which shifts its levels with depth.", "method": "Plane-wave PAW DFT in our DFT code, with waves that fade out about a cutoff of 510 eV and end at 561, the one k-point (¼, ¼, ¼) and 0.01 eV of Gaussian smearing. A model of springs sketched routes for this step, with its possible partners and the sides from which they meet. A learned potential followed those, and proposed 3 routes. The meta-GGA r²SCAN took a single point at each one's top, and relaxed the ends of each, with all atoms free in a fixed lattice. It ran a climbing-image nudged elastic band of five inner images on 2 of them, and the one with about the lowest top is given, with a preference for the named bonds and for low ends. That path dipped under an end, so it was run again from the dip. The values in the screened hybrid HSE06, the double range-separated hybrid HISS, r²SCAN+rVV10 and the GGA RPBE are single points on r²SCAN's structures. The periodic images of each stage's fitted dipole are removed by this study's own model of layered dielectrics. Every functional's start, top and end were solved with a search for lower electronic states. This is one step at one site of one model, and another mechanism can be lower. The energies have no vibrations, tunnelling or temperature.", "known_errors": "Against 10 measured activation energies of H₂'s reaction with dangling bonds and of the H's loss, with zero-point terms, HSE06 was 0.35 eV off on average (16% of their size). That missed our marks, but beat predicting no change between like cases. The others' mean misses were: HISS 0.36 eV (17%), r²SCAN 0.39 eV (18%). At the Si and Ge of a channel, its barriers counted from H₂ in the gas were on average 0.33 eV too low (21%), and its energies to free an H atom 0.48 eV too high (18%). Some of the measured barriers count from H₂ dissolved in the oxide, which could move that first error by 0.1 eV (6%) either way. Those are all in Si, SiGe, SiC or SiO₂, and no other material's, passivant's or step's energy was checked. In 162 cases drawn at random, a wider search from another seed found a top over 0.1 eV lower in r²SCAN for 11, by up to 1.05 eV (65% of its barrier). In 124 cases, VASP's r²SCAN barrier on the same structures differed by 0.01 eV on average (0.9%). A site alone was relaxed once from the clean stack's structure, with no search for lower forms. ", "notes": ["The hybrids' values are single points on r²SCAN's path.", "In r²SCAN another route's end, with the products placed otherwise, lies 0.11 eV under this one's, so the barrier from there is that much higher.", "In HSE06, HISS, r²SCAN, r²SCAN+rVV10 and RPBE the start has spin or a change of bonds elsewhere in the stack. Its energy then depends on this thin cell, so no barrier or reaction energy uses it.", "In HSE06, HISS, r²SCAN, r²SCAN+rVV10 and RPBE the top has an electron in the stack's own bands, or on atoms further from the site. Its energy then may depend on this thin cell, so no barrier or reaction energy uses it."], "conventions": "The reaction energy is the end's less the start's. Each is this route's own local minimum, with the reactants or the products side by side, and their lowest form can lie well under it. Atoms keep their numbers in the clean stack, but for added ones and the site's own H, which follow those, and z runs across the layers. Each near atom is given in one periodic image, so a bond may cross the cell's edge. An IAO charge is an atom's charge in our DFT code's intrinsic atomic orbitals.", "bonds_in_r²SCAN": {"broken": ["Zn50–Zn58", "Zn50–Zn64", "Zn58–Zn64", "Al136–O229", "Al175–H255", "H254–H255"], "formed": ["Zn50–O229", "Zn58–H255", "Zn64–O229", "Al136–H254", "Al136–H255", "Al157–H255", "Al175–O240", "Al176–O207"]}, "eV over the neutral site alone and H₂ in the gas": {"end": {"HSE06": -0.04, "HISS": -0.25, "r²SCAN": -0.22, "r²SCAN+rVV10": -0.3, "RPBE": 0.42}}, "paths": {"r²SCAN": {"distance_along_it_angstrom": [0.0, 1.5, 2.97, 4.63, 6.47, 8.44, 10.36], "uncorrected_energy_eV": [0.0, 0.7, 1.52, 0.26, 0.23, 0.02, -0.24], "lengths_angstrom": {"Zn50–Zn58": [2.73, 3.44, 3.24, 3.27, 3.23, 3.26, 3.32], "Zn50–Zn64": [2.66, 3.35, 3.23, 3.27, 3.4, 3.35, 3.38], "Zn50–O229": [3.27, 3.29, 2.11, 1.96, 2.05, 1.98, 1.95], "Zn58–Zn64": [2.68, 3.1, 3.12, 2.93, 3.05, 3.15, 3.15], "Zn58–H255": [3.74, 3.65, 3.24, 3.28, 3.51, 2.93, 1.72], "Zn64–O229": [2.44, 2.16, 2.14, 2.35, 2.13, 2.08, 1.98], "Al135–H254": [2.56, 2.57, 2.46, 2.37, 1.72, 1.85, 2.62], "Al136–O229": [1.77, 2.06, 3.28, 3.3, 3.12, 3.36, 3.48], "Al136–H254": [2.28, 1.87, 2.43, 2.88, 2.47, 2.32, 1.74], "Al136–H255": [2.43, 1.93, 1.74, 1.61, 1.59, 1.59, 1.64], "Al157–H255": [3.8, 3.58, 2.98, 3.0, 2.14, 1.68, 1.84], "Al175–O240": [2.73, 2.65, 2.65, 2.29, 2.05, 2.08, 2.23], "Al175–H254": [2.01, 2.36, 2.66, 3.57, 2.54, 1.83, 1.77], "Al175–H255": [1.91, 2.12, 2.26, 1.87, 2.08, 2.58, 3.87], "Al176–O207": [3.23, 3.26, 3.19, 2.95, 2.98, 2.35, 2.15], "H254–H255": [0.76, 0.77, 0.89, 2.1, 1.85, 1.83, 2.22]}}}, "hydrogen's_vibrations_in_r²SCAN": {"moving_atoms_with_all_others_held": ["H254", "H255"], "harmonic_modes_per_cm": {"start": [453, 593, 746, 839, 1231, 4039], "top": [340, 544, 577, 682, 1217, 1981], "end": [624, 861, 1064, 1350, 1616, 1973]}, "note": "The top's unstable mode needs atoms that are held here, so it isn't among these, and the top's zero-point term keeps a mode too many.", "zero_point_energy_to_add_eV": {"barrier": {"H": -0.159, "D": -0.112}, "reverse_barrier": {"H": -0.133, "D": -0.094}, "reaction_energy": {"H": -0.026, "D": -0.018}}}, "electrons_in_HSE06": {"gap of ZnO, eV": 2.52, "start": {"iao_charges": {"H254": 0.07, "H255": 0.03, "Al136": 1.31, "Al175": 1.3, "Al135": 1.22}}, "top": {"iao_charges": {"H254": -0.09, "H255": -0.11, "Al136": 1.17, "Al175": 1.32, "Al135": 1.21}, "hirshfeld_spins": {"Al136": 0.16, "H254": 0.16, "Zn64": 0.12, "H255": 0.1}}, "end": {"iao_charges": {"H254": -0.27, "H255": -0.35, "Al136": 1.1, "Al175": 1.2, "Al135": 1.24}, "localised orbitals over the valence edge of ZnO": [{"eV": 0.47, "spin": "both", "filling": 1.0, "largest_shares": {"H255": 0.26, "O229": 0.2, "O232": 0.11, "H254": 0.06}}]}}, "ends_in_r²SCAN": {"start": [{"atom": "H254", "bonds_angstrom": {"H255": 0.761}}, {"atom": "H255", "bonds_angstrom": {"H254": 0.761, "Al175": 1.908}, "bond_angles_degrees": [86.4]}, {"atom": "Al136", "bonds_angstrom": {"O222": 1.74, "O229": 1.769, "O198": 1.774, "O232": 1.789}, "bond_angles_degrees": [88.5, 88.7, 107.7, 112.9, 117.5, 141.5]}, {"atom": "Al175", "bonds_angstrom": {"O207": 1.711, "O244": 1.737, "O218": 1.822, "O180": 1.89, "H255": 1.908}}, {"atom": "Al135", "bonds_angstrom": {"O188": 1.742, "O114": 1.749, "O195": 1.789, "O227": 1.815}, "bond_angles_degrees": [95.3, 100.1, 107.2, 108.0, 114.3, 130.2]}], "end": [{"atom": "H254", "bonds_angstrom": {"Al136": 1.743, "Al175": 1.771}, "bond_angles_degrees": [130.8]}, {"atom": "H255", "bonds_angstrom": {"Al136": 1.645, "Zn58": 1.722, "Al157": 1.839}, "bond_angles_degrees": [102.5, 122.6, 133.4]}, {"atom": "Al136", "bonds_angstrom": {"H255": 1.645, "H254": 1.743, "O222": 1.788, "O198": 1.793, "O232": 1.813}}, {"atom": "Al175", "bonds_angstrom": {"H254": 1.771, "O244": 1.808, "O207": 1.836, "O218": 1.878, "O180": 1.898, "O240": 2.232}}, {"atom": "Al135", "bonds_angstrom": {"O188": 1.746, "O195": 1.762, "O114": 1.763, "O227": 1.835}, "bond_angles_degrees": [95.7, 99.1, 104.0, 104.9, 119.5, 130.0]}]}, "near_atoms_in_r²SCAN_angstrom": {"start": {"H255": [-0.41, -0.75, 0.28], "H254": [0.11, -0.46, -0.18], "Al136": [-0.23, 1.65, 0.64], "Al175": [1.03, -1.66, 1.15], "O244": [-0.19, -1.39, 2.36], "O180": [2.32, -0.28, 1.15], "Zn64": [0.79, -0.45, -2.67], "Al135": [-2.23, -1.04, -1.05], "O232": [1.25, 2.57, 1.04], "O198": [-1.14, 0.93, 1.98], "O229": [0.51, 1.22, -0.92], "O188": [-2.34, 0.69, -1.27], "O195": [-1.99, -2.0, 0.44], "O218": [0.45, -2.95, 0.0], "O240": [2.04, -1.54, -1.39], "Al157": [2.05, 2.02, -0.54], "O222": [-1.59, 2.67, 0.31], "O227": [-1.1, -1.46, -2.41], "Zn58": [-0.82, 1.69, -2.53], "Al130": [-1.79, -2.19, 2.22], "Al178": [-2.54, 2.04, 1.69], "Al176": [1.71, -3.28, -1.2], "O207": [2.13, -2.69, 1.95], "Al170": [3.5, -1.63, 1.82], "Al177": [0.72, 4.3, 1.33], "O114": [-3.78, -1.73, -1.44], "O128": [2.26, 3.61, -1.22], "O196": [-1.05, 3.75, -2.32], "Zn54": [-2.04, -0.71, -4.09], "Zn50": [1.48, 1.75, -4.0], "Al134": [-3.88, -3.45, -1.19]}, "top, those over 0.1 Å from the start": {"H255": [0.0, 0.0, 0.0], "H254": [0.04, -0.21, -0.87], "Al136": [-0.35, 1.49, 0.83], "O244": [-0.24, -1.22, 2.2], "Zn64": [0.76, -0.7, -2.49], "O232": [1.11, 2.42, 0.65], "O198": [-1.36, 1.07, 2.14], "O229": [0.86, 1.42, -2.22], "O240": [2.12, -1.6, -1.29], "Al157": [1.97, 2.04, -0.92], "O222": [-1.52, 2.61, 0.19], "O227": [-1.18, -1.5, -2.45], "Zn58": [-1.1, 1.81, -2.45], "Al130": [-1.79, -2.11, 2.16], "Al178": [-2.6, 2.39, 1.67], "Al177": [0.68, 4.2, 1.21], "O128": [2.26, 3.71, -1.28], "Zn50": [1.7, 1.95, -4.08]}, "end, those over 0.1 Å from the start": {"H255": [-0.07, 1.79, -0.95], "H254": [0.05, -0.18, 0.06], "Al136": [-0.39, 1.41, 0.62], "Al175": [0.97, -1.47, 0.85], "O244": [0.0, -1.44, 2.38], "Zn64": [0.82, -0.81, -2.44], "Al135": [-2.2, -1.06, -0.95], "O232": [1.14, 2.37, 0.82], "O198": [-1.25, 0.82, 2.08], "O229": [1.03, 1.15, -2.55], "O195": [-2.05, -1.98, 0.54], "O218": [0.19, -2.89, -0.1], "O240": [2.04, -1.63, -1.1], "Al157": [1.77, 1.9, -0.96], "O222": [-1.71, 2.6, 0.45], "Zn58": [-1.01, 1.75, -2.39], "Al130": [-1.62, -2.18, 2.25], "Al178": [-2.64, 1.92, 1.81], "Al176": [1.78, -3.44, -0.72], "O207": [2.18, -2.78, 1.29], "Al177": [0.65, 4.1, 1.21], "O128": [2.19, 3.56, -1.32], "Zn50": [1.79, 1.92, -4.17]}}, "other_routes_in_r²SCAN": ["Its top lies 0.26 eV over the given one's."], "run_times": ["r²SCAN relaxation in our DFT code (253 atoms): 73 s on 16 vCPUs (AMD EPYC).", "r²SCAN single point with a search for lower states in our DFT code, 6 runs (252 to 254 atoms): 106 to 1,040 s each on 16 vCPUs (AMD EPYC, Intel Xeon).", "sketches of the reaction's routes from a model of springs: 5 s on 2 vCPUs (AMD EPYC).", "searches for saddles and their ends with a learned potential, and not DFT (254 atoms): 106 s on one shared H100.", "r²SCAN single point in our DFT code, 3 runs (254 atoms): 96 to 114 s each on 16 vCPUs (AMD EPYC 9755, Intel Xeon Platinum 8488C).", "r²SCAN relaxation of a reaction's end in our DFT code, 9 runs (252 to 254 atoms): 83 to 382 s each on 16 vCPUs (AMD EPYC, AMD EPYC 9755, Intel Xeon).", "r²SCAN elastic band in our DFT code, 3 runs (254 atoms): 1,605 to 5,492 s each on 16 vCPUs (AMD EPYC, Intel Xeon Platinum 8488C).", "HSE06 single point with a search for lower states in our DFT code, 5 runs (252 to 254 atoms): 606 to 1,125 s each on 32 vCPUs (AMD EPYC, Intel Xeon).", "HSE06 single point with a search for lower states in our DFT code (253 atoms): 39 s on one H100.", "HISS single point with a search for lower states in our DFT code, 5 runs (252 to 254 atoms): 834 to 1,082 s each on 32 vCPUs (AMD EPYC, Intel Xeon).", "HISS single point with a search for lower states in our DFT code (253 atoms): 50 s on one H100.", "RPBE single point with a search for lower states in our DFT code, 6 runs (252 to 254 atoms): 68 to 314 s each on 16 vCPUs (AMD EPYC, Intel Xeon).", "r²SCAN+rVV10 single point with a search for lower states in our DFT code, 6 runs (252 to 254 atoms): 148 to 760 s each on 16 vCPUs (AMD EPYC, Intel Xeon).", "r²SCAN displacements of hydrogen in our DFT code, 3 runs (254 atoms): 292 to 707 s each on 16 vCPUs (AMD EPYC, Intel Xeon)."]}